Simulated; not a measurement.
{"formula": "Rb2CdI2Cl2", "space_group": "I4/mmm", "property": "band gap", "method": {"name": "HSE06, without phonons or spin–orbit coupling, but for the values that name the coupling", "program": "dft", "known_error": "In our tests on 31 oxides and halides of Zn, Cd, Ga, In, Ge, Sn or Sb, HSE06's gap was nearly always narrower than the measured one, by 0.55 eV on average."}, "notes": ["The change that spin–orbit coupling makes to the gap is from HSE06 made self-consistent with it."], "values": {"band_gap_eV": 3.4, "gap_type": "direct", "valence_top_at": "Γ", "conduction_bottom_at": "Γ", "least_direct_gap_eV": 3.4, "band_gap_with_spin_orbit_eV": 3.08, "least_direct_gap_with_spin_orbit_eV": 3.08}, "structure": {"cell": {"a": 5.286, "c": 17.66}, "sites": [["Rb", "4e", 0, 0, 0.3736], ["Cd", "2a", 0, 0, 0], ["I", "4e", 0, 0, 0.1654], ["Cl", "4c", 0, 0.5, 0]], "relaxed_in": "r²SCAN+rVV10", "starting_structure": "a calculated one from the Alexandria database"}, "ground_state": {"method": "r²SCAN+rVV10", "program": "dft", "energy_above_hull_meV_per_atom": 0, "band_gap_eV": 2.82, "band_gap_with_spin_orbit_eV": 2.53, "magnetic_order": "none"}, "run_times": {"this_property": ["HSE06 single point with band energies (7 atoms, 75 k-points, bands at 5 k-points): 24 s on 16 vCPUs (Intel Xeon).", "HSE06 single point (7 atoms, 25 k-points): 8 s on 16 vCPUs (Intel Xeon).", "HSE06+SOC single point (7 atoms, 25 k-points): 34 s on 16 vCPUs (Intel Xeon).", "Together these used 18 vCPU-minutes."]}}